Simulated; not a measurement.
{"formula": "ZrZnGe2", "space_group": "P4/nmm", "property": "relaxed structure and formation energy", "method": {"name": "r²SCAN", "program": "dft", "known_error": "On alloys and other crystals with few anions or none in our tests, it missed measured formation enthalpies by 0.05 eV per atom and volumes by 1.5% on average. Its competing phases and elements may have used one too. Put on one zero, their energies agreed within 0.13 meV per atom in nine of ten, but about one magnetic run in fifty ended in another state."}, "notes": ["A learned potential took the relaxation's first steps, and DFT finished it. No distortion of lower symmetry was looked for, except any that an order of spins or orbitals brings, so the crystal may be unstable against one.", "The hull is built from a list of measured and predicted phases of these elements, in the same method. Most of those were relaxed by a learned potential and then loosely by DFT, which in a few left the potential's cell as it was.", "In our tests the cohesive energies of 22 transition metals missed by 0.4 eV per atom on average, and a compound carries its elements' errors in proportion.", "The states at the Fermi level are averaged over about 0.1 eV.", "A label such as Ge1 counts that element's sites, in the structure's order.", "The formation energy is relative to ω-Zr (lower in r²SCAN than its usual form), hcp Zn and diamond Ge.", "Our list of phases has no other structure of this formula, so none was compared."], "values": {"formation_energy_eV_per_atom": -0.466, "energy_above_hull_meV_per_atom": 5, "cohesive_energy_eV_per_atom": 4.2, "band_gap_eV": 0.0, "states_at_fermi_level_per_eV_per_atom": 0.14, "unenhanced_sommerfeld_coefficient_mJ_per_K2_per_mol_of_atoms": 0.32, "density_g_per_cm3": 7.28, "volume_Å3_per_atom": 17.21, "magnetic_order": "none", "dimensions_of_bonding": 3, "is_polar": false, "nearest_neighbours_Å": {"Zn–Ge": 2.62, "Ge–Ge": 2.7, "Zr–Ge": 2.8}, "neighbours": {"Zr": "8 Ge (4 at 2.80 and 4 at 2.89 Å) and 4 Zn at 3.19 Å [distorted cuboctahedron]", "Zn": "4 Ge at 2.62 Å, 4 Zn at 2.70 Å and 4 Zr at 3.19 Å [cuboctahedron]", "Ge1": "4 Ge at 2.70 Å and 4 Zr at 2.89 Å", "Ge2": "4 Zn at 2.62 Å and 4 Zr at 2.80 Å"}, "shortest_distances_of_other_pairs_Å": {"Zr–Zr": 3.81}, "lowest_mixture_of_other_formulas": [{"formula": "ZrGe2", "space_group": "Cmcm", "share_of_atoms": 0.688, "formation_energy_eV_per_atom": -0.625, "structure_is_from": "the Materials Project"}, {"formula": "ZrZn12", "space_group": "I4/mmm", "share_of_atoms": 0.271, "formation_energy_eV_per_atom": -0.151, "structure_is_from": "Alexandria"}, {"formula": "Ge", "share_of_atoms": 0.042}], "energy_above_that_mixture_meV_per_atom": 5}, "structure": {"origin_choice": 2, "cell": {"a": 3.813, "c": 9.471}, "sites": [["Zr", "2c", 0.25, 0.25, 0.2701], ["Zn", "2a", 0.75, 0.25, 0], ["Ge", "2b", 0.75, 0.25, 0.5], ["Ge", "2c", 0.25, 0.25, 0.8102]], "relaxed_in": "r²SCAN", "before_relaxation": {"source": "a calculated one from the Alexandria database", "space_group": "P4/nmm", "origin_choice": 2, "cell": {"a": 3.877, "c": 9.31}, "sites": [["Zr", "2c", 0.25, 0.25, 0.2674], ["Zn", "2a", 0.75, 0.25, 0], ["Ge", "2b", 0.75, 0.25, 0.5], ["Ge", "2c", 0.25, 0.25, 0.8015]]}}, "notes_on_the_results": {"notes": ["The relaxed crystal is itself among the listed phases, one from Alexandria.", "No lower state came from starting with parallel spins.", "It has no gap, as the valence and conduction bands overlap, by at least 0.50 eV."]}, "run_times": {"relaxation_and_ground_state": ["The learned potential PET-MAD, first guess at the structure, which DFT may not use (8 atoms): 13 s on 4 vCPUs (AMD EPYC).", "r²SCAN single point, 5 runs (8 atoms): from 9 s (256 k-points, spin-polarised, light settings) to 13 s (648 k-points) on 4 vCPUs (AMD EPYC), summing to 57 s.", "r²SCAN relaxation (8 atoms, 294 k-points, 6 steps): 18 s on 4 vCPUs (AMD EPYC).", "r²SCAN single point with band energies, 3 runs (8 atoms, 300 k-points): from 11 s (bands at 32 k-points) to 20 s (bands at 49 k-points) on 4 vCPUs (AMD EPYC), summing to 49 s.", "r²SCAN single point with band energies (8 atoms, 300 k-points, bands at 494 k-points): 10 s on 16 vCPUs (AMD EPYC).", "Together these used 12 vCPU-minutes."]}}